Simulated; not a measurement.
{"formula": "B8O", "space_group": "C2/m", "property": "band gap", "method": {"name": "HSE06, without phonons or spin–orbit coupling, but for the values that name the coupling", "program": "dft", "known_error": "In our tests on 150 semiconductors to which it gave 1 to 4 eV, HSE06 missed the measured gap by 0.3 eV on average, and was up to about 1 eV too narrow in ionic ones."}, "notes": ["Whether the gap is direct is left open, since the calculated cell is nearly 4 copies of a smaller one, whose bands it folds together."], "structure": {"cell": {"a": 14.73, "b": 10.578, "c": 5.125, "beta": 92.62}, "sites": [["B", "4i", 0.0006, 0, 0.3353], ["B", "4i", 0.1058, 0, 0.8588], ["B", "4i", 0.3989, 0, 0.1227], ["B", "4i", 0.4998, 0, 0.6645], ["B", "8j", 0.031, 0.1307, 0.8576], ["B", "8j", 0.0307, 0.3682, 0.8593], ["B", "8j", 0.0836, 0.4168, 0.1685], ["B", "8j", 0.0857, 0.0833, 0.1616], ["B", "8j", 0.149, 0.2488, 0.6216], ["B", "8j", 0.1662, 0.1675, 0.3301], ["B", "8j", 0.1677, 0.3368, 0.3302], ["B", "8j", 0.2147, 0.1088, 0.6409], ["B", "8j", 0.2202, 0.382, 0.6402], ["B", "8j", 0.2493, 0.2462, 0.8355], ["O", "4i", 0.309, 0, 0.2363], ["O", "8j", 0.0597, 0.2499, 0.7387]], "relaxed_in": "r²SCAN", "starting_structure": "a calculated one from the Materials Project"}, "values": {"band_gap_eV": 3.29, "gap_type": null, "least_direct_gap_eV": null, "band_gap_with_spin_orbit_eV": 3.29}, "ground_state": {"method": "r²SCAN", "program": "dft", "energy_above_hull_meV_per_atom": 23, "band_gap_eV": 2.59, "magnetic_order": "none"}, "notes_on_the_results": {"notes": ["Spin–orbit coupling doesn't change the gap in r²SCAN on this structure, and so is taken not to change HSE06's."]}, "run_times": {"this_property": ["HSE06 single point with band energies (54 atoms, 36 k-points, bands at 9 k-points): 74 s on 16 vCPUs (Intel Xeon).", "r²SCAN+SOC single point with band energies (54 atoms, 30 k-points, with a search for the band edges over many further k-points): 42 s on 16 vCPUs (Intel Xeon).", "Together these used 31 vCPU-minutes.", "Of these, the runs added for a study of the band edges with spin–orbit coupling (methods run: r²SCAN+SOC) used 11 vCPU-minutes.", "A calculation may also rest on runs that weren't added for it."]}}